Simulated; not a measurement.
{"formula": "CuAuF4", "space_group": "P-1", "property": "effective masses", "method": {"name": "r²SCAN without spin–orbit coupling or phonons, as the bare bands' conductivity masses, averaged over each edge's carriers at 300 K", "program": "The DFT code and BoltzTraP2 26.3.1"}, "notes": ["A carrier's mass is the harmonic mean over directions.", "The distance to the next band is the least at one k-point, among the states within 0.1 eV of the edge.", "Spin–orbit coupling on its heavy atoms can change the masses markedly.", "The moments are held in their order, which a real crystal may have lost at 300 K. Another order, even of nearly the same energy, can halve or double a heavy mass.", "The remaining notes are on the crystal's structure and ground state.", "r²SCAN can choose the wrong magnetic order, or give one to a crystal that really has none."], "caution": "Some of these results are doubtful; see the notes after them.", "structure": {"cell": {"a": 5.341, "b": 5.579, "c": 6.083, "alpha": 69.4, "beta": 81.3, "gamma": 87.87}, "sites": [["Cu", "1a", 0, 0, 0], ["Cu", "1e", 0.5, 0.5, 0], ["Au", "2i", 0.2351, 0.6216, 0.5415], ["F", "2i", 0.1774, 0.9488, 0.2601], ["F", "2i", 0.2434, 0.2724, 0.825], ["F", "2i", 0.2687, 0.4474, 0.2771], ["F", "2i", 0.2753, 0.7527, 0.8265]], "relaxed_in": "r²SCAN", "starting_structure": "a calculated one from the Alexandria database"}, "values": {"electron_mass_mₑ": 3.9, "electron_masses_by_direction_mₑ": {"at 7° from [01−1]": 2.0, "at 9° from [1−1−1]": 4.0, "at 22° from [110]": 43}, "electron_density_of_states_mass_mₑ": 6.8, "effective_density_of_conduction_states_at_300_K_per_cm3": 4.4e+20, "distance_to_the_next_conduction_band_of_its_spin_eV": 0.01, "hole_mass_mₑ": 12, "hole_masses_by_direction_mₑ": {"at 12° from [101]": 5.6, "at 17° from [10−1]": 24, "at 8° from the normal to the ac plane": 45}, "hole_density_of_states_mass_mₑ": 9.8, "effective_density_of_valence_states_at_300_K_per_cm3": 7.7e+20, "distance_to_the_next_valence_band_of_its_spin_eV": 0.04}, "ground_state": {"method": "r²SCAN", "program": "dft", "energy_above_hull_meV_per_atom": 101, "magnetic_order": "antiferromagnetic"}, "notes_on_the_results": {"notes": ["The gap of these bands, 1.06 eV, is well under HSE06's, 2.66, but HSE06 can overstate the gaps of such compounds, so either may be the nearer.", "The magnetic cell is twice as large as the crystal's primitive cell. That folds the bands, so the next band can be the same one, brought from another wavevector.", "The remaining notes are on the crystal's structure and ground state.", "The crystal's relaxation began in space group C2/c with 12 atoms in the primitive cell, and didn't keep that symmetry.", "Without a U, the gap in r²SCAN of a compound with moments on an open d shell can be several times too narrow."], "on_the_method": {"known_error": "We have no test on magnets or on bands as narrow as its electrons' and holes', whose masses depend strongly on the functional, and whose real carriers often hop as small polarons."}}, "run_times": {"this_property": ["r²SCAN single point with band energies, 6 runs (24 atoms, 128 k-points, spin-polarised): from 25 s (bands at 1 k-point) to 2.0 min (bands at 320 k-points) on 16 vCPUs (AMD EPYC), summing to 7.6 min.", "BoltzTraP2, band interpolation and Boltzmann transport (24 atoms, 14 bands, 534 irreducible k-points): 14 s on 4 vCPUs (Intel Xeon).", "Together these used 2.0 vCPU-hours."]}}